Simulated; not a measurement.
{"formula": "ZnGe2Br6", "space_group": "C2/c", "property": "electric field gradients and quadrupole couplings", "method": {"name": "r²SCAN+rVV10", "program": "dft", "known_error": "In our tests on 74 crystals, 83 quadrupole couplings of various elements lay typically 10% from the measured ones, and within 25% four times in five, though small ones can be far off."}, "notes": ["The gradients are for atoms at rest. Vzz is the tensor's principal value of largest size. A coupling is the size of eQVzz/h, for the isotope's tabulated quadrupole moment Q (Stone, IAEA, INDC(NDS)-0833, 2021). A site's number counts its element's sites in the structure's order.", "The remaining notes are on the crystal's structure and ground state.", "The gap of a halide in r²SCAN+rVV10 is typically 25 to 35% too narrow, by our tests."], "caution": "Some of these results are doubtful; see the notes after them.", "values": {"sites": {"Zn": {"Vzz_1e21_V_per_m2": -0.78, "asymmetry": 0.72, "isotope": "67Zn", "quadrupole_coupling_size_MHz": 2.31, "highest_NQR_line_MHz": 0.64}, "Ge": {"Vzz_1e21_V_per_m2": -5.24, "asymmetry": 0.23, "isotope": "73Ge", "quadrupole_coupling_size_MHz": 24.8, "highest_NQR_line_MHz": 4.12}, "Br1": {"Vzz_1e21_V_per_m2": -26.2, "asymmetry": 1.0, "isotope": "79Br", "quadrupole_coupling_size_MHz": 196, "highest_NQR_line_MHz": 113}, "Br2": {"Vzz_1e21_V_per_m2": 28.5, "asymmetry": 0.95, "Vzz_axis": "at 31° to its shortest bond (to Zn)", "isotope": "79Br", "quadrupole_coupling_size_MHz": 213, "highest_NQR_line_MHz": 121}, "Br3": {"Vzz_1e21_V_per_m2": 28.6, "asymmetry": 0.09, "Vzz_axis": "towards a neighbouring Ge", "isotope": "79Br", "quadrupole_coupling_size_MHz": 213, "highest_NQR_line_MHz": 107}}}, "structure": {"cell": {"a": 12.418, "b": 17.17, "c": 5.78, "beta": 118.98}, "sites": [["Zn", "4e", 0, 0.1814, 0.25], ["Ge", "8f", 0.1457, 0.4025, 0.1716], ["Br", "8f", 0.1159, 0.0925, 0.6172], ["Br", "8f", 0.1319, 0.2518, 0.1265], ["Br", "8f", 0.1439, 0.4111, 0.6031]], "relaxed_in": "r²SCAN+rVV10", "starting_structure": "a calculated one from the Alexandria database"}, "ground_state": {"method": "r²SCAN+rVV10", "program": "dft", "energy_above_hull_meV_per_atom": 26, "magnetic_order": "none"}, "notes_on_the_results": {"notes": ["By Löwdin's projections, Br1's p orbital along the axis of Vzz holds 1.95 electrons, and the two across it 1.73 each on average; Br2's p orbital along the axis of Vzz holds 1.64 electrons, and the two across it 1.89 each on average; Br3's p orbital along the axis of Vzz holds 1.56 electrons, and the two across it 1.86 each on average. These counts move charge from anions to cations, so they compare only between sites with like neighbours, and to about 0.03 electron. In our tests such counts followed large changes of a gradient, but not always those of about 10%.", "Where the asymmetry is near 1, Vzz's sign and axis say little."]}, "run_times": {"this_property": ["r²SCAN+rVV10 single point with electric field gradients (18 atoms, 72 k-points): 14 s on 16 vCPUs (Intel Xeon).", "r²SCAN+rVV10 single point (18 atoms, 72 k-points): 20 s on 16 vCPUs (Intel Xeon).", "Together these used 9.1 vCPU-minutes."]}}